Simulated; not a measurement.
{"formula": "Zn4Se3S", "space_group": "P-43m", "property": "band gap under pressure", "method": {"name": "r²SCAN, from cells of slightly less and more volume with the shape and atoms relaxed, at 0 K", "program": "dft", "known_error": "In our tests of r²SCAN on nine mostly stiff crystals without moments, the gap's dE/d ln V was on average 1.0 eV from the measured one and its dE/dP 7 meV per GPa, though a soft crystal's error per GPa can be many times that."}, "notes": ["The remaining notes are on the crystal's structure and ground state.", "The gap in r²SCAN is typically 20 to 30% too narrow, by our tests."], "values": {"gap_slope_with_pressure_meV_per_GPa": 61.6, "gap_slope_with_log_volume_eV": -4.2, "least_direct_gap_slope_with_log_volume_eV": -4.2, "hydrostatic_bulk_modulus_GPa": 68.1}, "structure": {"cell": {"a": 5.597}, "sites": [["Zn", "4e", 0.2436, 0.2436, 0.2436], ["Se", "3c", 0, 0.5, 0.5], ["S", "1a", 0, 0, 0]], "relaxed_in": "r²SCAN", "starting_structure": "an ordered model of a disordered alloy, made by putting other elements into a structure from the Materials Project or the Crystallography Open Database and relaxing it with the learned potential PET-OMat"}, "ground_state": {"method": "r²SCAN", "program": "dft", "energy_above_hull_meV_per_atom": 7, "band_gap_eV": 2.01, "magnetic_order": "none"}, "notes_on_the_results": {"notes": ["With 2% less and more volume (steps of 0.02 in ln V), and the shape and atoms relaxed, the pressure changes by +1.42 and −1.30 GPa, which is a bulk modulus of 68.1 GPa.", "The r²SCAN gap changes by +84 meV when squeezed and by −84 meV when stretched, so dE/d ln V is −4.20 eV and dE/dP is 61.6 meV per GPa.", "The gap stays direct, so the least direct gap has nearly the same slope."]}, "run_times": {"this_property": ["r²SCAN relaxation in a fixed cell, 3 runs (8 atoms, 256 k-points): from 8 s (1 step) to 13 s (2 steps) on 4 vCPUs, summing to 32 s.", "r²SCAN single point with band energies, 3 runs (8 atoms, 54 k-points): from 7 s (bands at 18 k-points) to 9 s (bands at 26 k-points) on 4 vCPUs (Intel Xeon), summing to 23 s.", "Together these used 3.7 vCPU-minutes."]}}